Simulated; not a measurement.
{"formula": "NiPdCl6", "space_group": "P-31c", "property": "orbital make-up of the electronic states", "method": {"name": "r²SCAN+U+rVV10 (U = 2.4 eV on Ni), with Löwdin's projections of the states", "program": "our DFT code", "known_error": "In our tests on eleven compounds of Cr to Ni, VASP's U, which acts on other orbitals than our DFT code's, gave the d states 1 to 9 points more of the valence edge, in one made the lowest empty state another band's, and moved the d states' centre up by up to 0.4 eV and the anion's p down by up to 0.6 in the five where those were compared, while another choice of orbitals often changes a share by 10 to 60% of itself."}, "notes": ["Our DFT code projects the states on free atoms' orbitals, made orthogonal by Löwdin's method, and our own script averages over energy, so counts and shares are approximate.", "A shell's centre is the mean energy of the middle 80% of its filled states, over all its element's atoms, and its marks are the means around their 10% and 90% points. Its count includes its share of the bonds, so a formally empty shell has one too.", "Energies are from the valence-band top, and states are counted down to −12 eV, or −17 for Cl 3p. A shell may have gaps between its marks, so its centre is a mean and needn't be a level. Weight in a distant band can pull a mark far out, and the centre too.", "The U lowers the filled states of the shell that it acts on and raises the empty ones, so these figures depend on its size.", "The shares of the highest filled and the lowest empty state are means over any states that are degenerate with them. Those within 0.3 eV can differ, since a flatter band nearby can outweigh that state.", "The rest of the states lies in shells that aren't named, such as most elements' outer s, or in no orbital, as between the atoms. Most metals' empty p shells aren't projected on, so their neighbours' counts and shares take in part of that weight.", "The remaining notes are on the crystal's structure and ground state.", "In our tests on five chlorides and bromides, the gap in r²SCAN with a U was up to 1.5 eV too narrow.", "r²SCAN+U+rVV10 can choose the wrong magnetic order, or give one to a crystal that really has none."], "values": {"filled_shells": {"Ni 3d": {"electrons_per_atom": 8.3, "centre_eV": -2.89, "lower_mark_eV": -4.9, "upper_mark_eV": -1.0}, "Pd 4d": {"electrons_per_atom": 8.3, "centre_eV": -3.68, "lower_mark_eV": -5.0, "upper_mark_eV": -1.0}, "Cl 3p": {"electrons_per_atom": 5.3, "centre_eV": -2.01, "lower_mark_eV": -4.6, "upper_mark_eV": -0.3}}, "shares_within_0.3_eV_of_the_valence_band_top_percent": {"Cl 3p": 84, "Ni 3d": 9, "Pd 4d": 7, "the rest": 1}, "shares_within_0.3_eV_of_the_conduction_band_bottom_percent": {"Cl 3p": 62, "Pd 4d": 34, "the rest": 4}, "shares_of_the_highest_filled_state_percent": {"Cl 3p": 84, "Ni 3d": 10, "Pd 4d": 6, "the rest": 1}, "shares_of_the_lowest_empty_state_percent": {"Cl 3p": 60, "Pd 4d": 35, "the rest": 4}}, "structure": {"cell": {"a": 5.991, "c": 11.254}, "sites": [["Ni", "2a", 0, 0, 0.25], ["Pd", "2c", "1/3", "2/3", 0.25], ["Cl", "12i", 0.0218, 0.342, 0.1312]], "relaxed_in": "r²SCAN+U+rVV10 (U = 2.4 eV on Ni)", "starting_structure": "a guess, made by putting other elements into another crystal's structure, and relaxing or resizing it with learned potentials"}, "ground_state": {"method": "r²SCAN+U+rVV10", "program": "our DFT code", "energy_above_hull_meV_per_atom": 0, "magnetic_order": "antiferromagnetic"}, "notes_on_the_results": {"notes": ["The remaining notes are on the crystal's structure and ground state.", "The crystal's relaxation began in space group C2/c with 16 atoms in the primitive cell, and ended within 0.03 Å of the higher symmetry of space group P-31c."]}, "run_times": {"this_property": ["Our DFT code, r²SCAN+U+rVV10 single point with density of states (16 atoms, 75 k-points, 605-point k-mesh for the density of states, spin-polarised): 2.1 min on 16 vCPUs (AMD EPYC)."]}}